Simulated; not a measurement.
{"formula": "MgPt6Zn5", "space_group": "Immm", "property": "electric field gradients and quadrupole couplings", "method": {"name": "r²SCAN", "program": "dft", "known_error": "These runs use's own PAW data, which differ from the ground state's."}, "notes": ["The gradients are for atoms at rest. Vzz is the tensor's principal value of largest size. A coupling is the size of eQVzz/h, for the isotope's tabulated quadrupole moment Q (Stone, IAEA, INDC(NDS)-0833, 2021). A site's number counts its element's sites in the structure's order.", "Spin–orbit coupling is left out, which can move the gradients at and beside Pt. In our tests it moved some heavy elements' by next to nothing, and Bi's in Bi₂Se₃ by over half."], "caution": "Some of these results are doubtful; see the notes after them.", "values": {"sites": {"Mg": {"Vzz_1e21_V_per_m2": -0.79, "asymmetry": 0.1, "isotope": "25Mg", "quadrupole_coupling_size_MHz": 3.78, "highest_NQR_line_MHz": 1.13}, "Pt1": {"Vzz_1e21_V_per_m2": 19.9, "asymmetry": 0.01, "Vzz_axis": "along b"}, "Pt2": {"Vzz_1e21_V_per_m2": 19.6, "asymmetry": 0.01, "Vzz_axis": "along b"}, "Zn1": {"Vzz_1e21_V_per_m2": -2.64, "asymmetry": 0.08, "isotope": "67Zn", "quadrupole_coupling_size_MHz": 7.79, "highest_NQR_line_MHz": 2.33}, "Zn2": {"Vzz_1e21_V_per_m2": -2.27, "asymmetry": 0.09, "isotope": "67Zn", "quadrupole_coupling_size_MHz": 6.69, "highest_NQR_line_MHz": 2.0}, "Zn3": {"Vzz_1e21_V_per_m2": -2.14, "asymmetry": 0.04, "isotope": "67Zn", "quadrupole_coupling_size_MHz": 6.3, "highest_NQR_line_MHz": 1.89}}}, "structure": {"cell": {"a": 4.053, "b": 6.974, "c": 12.17}, "sites": [["Mg", "2a", 0, 0, 0], ["Pt", "4h", 0, 0.2419, 0.5], ["Pt", "8l", 0, 0.2541, 0.1679], ["Zn", "2d", 0.5, 0, 0.5], ["Zn", "4i", 0, 0, 0.3306], ["Zn", "4j", 0.5, 0, 0.1636]], "relaxed_in": "r²SCAN", "starting_structure": "a calculated one from the Alexandria database"}, "ground_state": {"method": "r²SCAN", "program": "dft", "energy_above_hull_meV_per_atom": 0, "magnetic_order": "none"}, "notes_on_the_results": {"notes": ["By Löwdin's projections in the DFT code, Pt1's d orbitals hold 9.34 electrons, and dxy + dx²−y² − (dxz + dyz)/2 − dz² is −0.07, with z along the axis of Vzz; Pt2's d orbitals hold 9.33 electrons, and dxy + dx²−y² − (dxz + dyz)/2 − dz² is −0.07, with z along the axis of Vzz. These counts move charge from anions to cations, so they compare only between sites with like neighbours, and to about 0.03 electron. A positive imbalance makes Vzz more positive, but uneven p orbitals, which aren't counted, often outweigh it.", "The gradient at Pt1 and Pt2 is what is left of large parts that cancel.", "At Mg, Zn1, Zn2 and Zn3, a coarser mesh of k-points may change the gradient by up to a quarter, or by 0.04 × 10²¹ V/m² where it is small.", "We haven't compared a gradient at Pt1 and Pt2 with measurement, so the known error doesn't cover it."]}, "run_times": {"this_property": ["r²SCAN single point with electric field gradients (12 atoms, 1,080 k-points): 96 s on 4 vCPUs (Intel Xeon).", "r²SCAN single point with electric field gradients on a coarser k-mesh as a check (12 atoms, 480 k-points): 59 s on 4 vCPUs (Intel Xeon).", "r²SCAN single point (12 atoms, 480 k-points): 48 s on 4 vCPUs (AMD EPYC).", "Together these used 14 vCPU-minutes."]}}